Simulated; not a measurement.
{"formula": "La6Au5Zn", "space_group": "Immm", "property": "optical response and colour of a metal", "method": {"name": "r²SCAN", "program": "dft", "known_error": "In our tests on 21 metals, its reflectance near 633 nm missed the measured one by 4 percentage points in the median, but by 19 to 28 in copper, TiN and AuAl₂, and in an earlier test by 38 in VN."}, "notes": ["The spectrum is that of independent particles, without local fields or spin–orbit coupling. The free electrons' damping isn't calculated, but taken as 0.1 eV. The transitions between bands are smeared by 0.1 eV, and their lifetimes, which would smooth peaks and dips, are left out.", "A reflectance is a flat surface's at normal incidence, and the colour is that of its mirror reflection in daylight. They and ε are means over polarisations. The film is free-standing and has that mean ε, and the sunlight is AM1.5G. The sphere is far smaller than the wavelength, and a value for a range is a mean over photon energy. The dip is the lowest clear local minimum from 390 to 750 nm, and its place is only rough.", "r²SCAN puts the filled d bands of Au too high, so any transitions from them begin too low, in a true metal by some tenths of an eV. r²SCAN misplaces the f levels of La, so the transitions from or to them are unreliable.", "The lowest plasmon is taken as the first energy at which ε₁ rises through zero with an ε₂ under 2, or under 5 if that zero is sharp. The strongest peak of energy loss can lie far higher. Over 8 eV ε₁ often grazes zero, so the plasmon can be many eV wide, and another zero could have counted. Its energy hasn't been tested against measurement."], "structure": {"cell": {"a": 5.302, "b": 7.55, "c": 16.093}, "sites": [["La", "4g", 0, 0.2445, 0], ["La", "8l", 0, 0.2507, 0.3315], ["Au", "2b", 0, 0.5, 0.5], ["Au", "4i", 0, 0, 0.1685], ["Au", "4j", 0.5, 0, 0.3478], ["Zn", "2c", 0.5, 0.5, 0]], "relaxed_in": "r²SCAN", "starting_structure": "a calculated one from the Alexandria database"}, "values": {"unscreened_plasma_energy_of_free_electrons_eV": 4.29, "least_unscreened_plasma_energy_over_polarisations_eV": 4.02, "polarisation_of_plasmon_and_onset": "along a", "lowest_plasmon_eV": 11.81, "interband_onset_eV": null, "reflectance_percent": {"450 nm": 52, "550 nm": 68, "633 nm": 59, "650 nm": 59}, "permittivity_at_633_nm": {"ε1": -5.9, "ε2": 18}, "dip_in_reflectance": {"wavelength_nm": 740, "reflectance_percent": 57}, "interband_ε2": {"0.5 eV": 59, "0.75 eV": 34, "1 eV": 26, "1.25 eV": 20, "1.5 eV": 17, "2 eV": 18, "3 eV": 4.6, "5 eV": 8.8}, "plasmonic_quality_−ε1/ε2_at_633_nm": 0.32, "colour_CIELAB": {"L*": 84, "a*": -9, "b*": 12, "C*": 15}, "sunlight_absorbed_by_an_opaque_piece_percent": 37, "daylight_through_a_10_nm_film_percent": 31, "width_of_hyperbolic_range_eV": 0.0, "absorption_of_a_small_sphere_in_water_um2_per_um3": {"400 to 700 nm": 32, "700 to 1350 nm": 6.5}, "mean_interband_ε2_from_800_to_2500_nm": 28}, "ground_state": {"method": "r²SCAN", "program": "dft", "energy_above_hull_meV_per_atom": 51, "magnetic_order": "none"}, "notes_on_the_results": {"notes": ["The free electrons' plasma energy is 4.29 eV (4.6 along a, 4.2 along b and 4.0 along c). The plasmon is given for light polarised along a, where the crystal conducts best. That polarisation's ε₁ first rises through zero at 3.23 eV, but with an ε₂ of 4.3 that is too damped to count as a plasmon. With such a loss a zero counts only if its width is under a fifth of its energy, and this one's width is 0.89 eV. The lowest zero that is sharp, or has little loss, is the plasmon at 11.81 eV.", "Up to 8 eV, the mean ε₂ of the transitions between bands has a local peak of 12 at 4.8 eV. For light polarised along a, the ε₂ of the transitions between bands is already over 1 at 0.3 eV, the lowest energy that is looked at, so no onset is given. A clear window, in which it stays under 1 just above the plasmon, is looked for only where the plasmon lies under 5 eV.", "Between 0.5 and 5 eV, a small sphere of it in water absorbs with its most prominent peak at 3.00 eV, where its cross-section for each volume is 63 μm² per μm³ and ε is −2.1 + 4.6i. The sphere's plasmon needs ε₁ near −3.5 and a small ε₂.", "From 5.65 eV to 5.77 eV, ε₁ is negative for one polarisation and positive for another, and that is the widest of several such stretches. But to count as hyperbolic it has to be larger in size than ε₂ in both, and no such range is 0.05 eV wide. Within that stretch it comes nearest at 5.73 eV, where ε is 0.31 + 7.7i along a, −0.25 + 7.6i along b and −0.29 + 7.5i along c."]}, "run_times": {"this_property": ["r²SCAN single point with independent-particle optics (12 atoms, 192 k-points, 96-point k-mesh for the optics, 249 bands, k·p interpolation between the k-points): 3.9 min on 4 vCPUs (AMD EPYC)."]}}